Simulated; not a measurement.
{"series": "The (11-21)[1-100] symmetric tilt boundary in hcp crystals", "what_changes": "the crystal", "about": "These values are gathered from the members' own records, and the series may have further members that aren't given here. A pair of members is compared in the methods that have both. The methods disagree on it if two put it in opposite orders, each by more than any stated margin, and it's otherwise too close to tell if one is within that margin. Signs are counted likewise. A percentage is null where the mean size is within the margin. Agreement between methods doesn't show that they're right.", "quantities": [{"quantity": "the boundary's energy, in J/m²", "methods_and_checks": [{"for": ["Co"], "about": "DFT at 0 K in the DFT code, on the lowest form that a search with potentials found, but for any that was set aside. The parted faces keep the boundary's repeat, with no larger reconstruction, and may keep part of the boundary. This sort missed its lab check, of clean boundaries in metals. The median of three of our higher-energy boundaries stood for a polycrystal. The energies were measured hot, and ours are at 0 K. Works of separation are unchecked."}, {"for": ["Hf", "Os", "Re", "Ru", "Ti", "Zr"], "about": "DFT at 0 K in the DFT code, on the lowest form that a search with potentials found, but for any that was set aside. r²SCAN relaxed it, and PBEsol and RPBE are single points, scaled to their own bulk volumes. The parted faces keep the boundary's repeat, with no larger reconstruction, and may keep part of the boundary. This sort missed its lab check, of clean boundaries in metals. The median of three of our higher-energy boundaries stood for a polycrystal. The energies were measured hot, and ours are at 0 K. Works of separation are unchecked."}], "members": [{"member": "Co"}, {"member": "Hf", "r²SCAN": 0.418, "PBEsol": 0.362, "RPBE": 0.38}, {"member": "Os", "r²SCAN": 1.308, "PBEsol": 1.322, "RPBE": 1.193}, {"member": "Re", "r²SCAN": 0.17, "PBEsol": 0.254, "RPBE": 0.203}, {"member": "Ru", "r²SCAN": 0.995, "PBEsol": 1.031, "RPBE": 0.902}, {"member": "Ti", "note": "In our r²SCAN single points the ω phase lies about 15 meV an atom below hcp, so an ω-like core would be favoured. Few or none of the search's random starts led straight to this form, so a lower one may well exist. The grains are distorted even in their middles (an atom's neighbours lie up to 0.14 Å from their places), so the two boundaries interact. ", "r²SCAN": 0.288, "PBEsol": 0.273, "RPBE": 0.292}, {"member": "Zr", "note": "In our r²SCAN single points the ω phase lies about 15 meV an atom below hcp, so an ω-like core would be favoured.", "r²SCAN": 0.258, "PBEsol": 0.228, "RPBE": 0.243}]}, {"quantity": "the work of separation, in J/m²", "methods_and_checks": [{"for": ["Co"], "about": "DFT at 0 K in the DFT code, on the lowest form that a search with potentials found, but for any that was set aside. The parted faces keep the boundary's repeat, with no larger reconstruction, and may keep part of the boundary. This sort missed its lab check, of clean boundaries in metals. The median of three of our higher-energy boundaries stood for a polycrystal. The energies were measured hot, and ours are at 0 K. Works of separation are unchecked."}, {"for": ["Hf", "Os", "Re", "Ru", "Ti", "Zr"], "about": "DFT at 0 K in the DFT code, on the lowest form that a search with potentials found, but for any that was set aside. r²SCAN relaxed it, and PBEsol and RPBE are single points, scaled to their own bulk volumes. The parted faces keep the boundary's repeat, with no larger reconstruction, and may keep part of the boundary. This sort missed its lab check, of clean boundaries in metals. The median of three of our higher-energy boundaries stood for a polycrystal. The energies were measured hot, and ours are at 0 K. Works of separation are unchecked."}], "members": [{"member": "Co"}, {"member": "Hf", "r²SCAN": 3.79, "PBEsol": 3.87, "RPBE": 3.23}, {"member": "Os", "r²SCAN": 7.2, "PBEsol": 7.61, "RPBE": 6.25}, {"member": "Re", "r²SCAN": 7.07, "PBEsol": 7.44, "RPBE": 6.21}, {"member": "Ru", "r²SCAN": 6.13, "PBEsol": 6.58, "RPBE": 5.2}, {"member": "Ti", "note": "In our r²SCAN single points the ω phase lies about 15 meV an atom below hcp, so an ω-like core would be favoured. Few or none of the search's random starts led straight to this form, so a lower one may well exist. The grains are distorted even in their middles (an atom's neighbours lie up to 0.14 Å from their places), so the two boundaries interact. ", "r²SCAN": 3.92, "PBEsol": 4.19, "RPBE": 3.45}, {"member": "Zr", "note": "In our r²SCAN single points the ω phase lies about 15 meV an atom below hcp, so an ω-like core would be favoured.", "r²SCAN": 3.42, "PBEsol": 3.59, "RPBE": 2.98}]}, {"quantity": "the excess volume, in Å³/Å²", "methods_and_checks": [{"for": ["Co"], "about": "DFT at 0 K in the DFT code, on the lowest form that a search with potentials found, but for any that was set aside. The parted faces keep the boundary's repeat, with no larger reconstruction, and may keep part of the boundary. This sort missed its lab check, of clean boundaries in metals. The median of three of our higher-energy boundaries stood for a polycrystal. The energies were measured hot, and ours are at 0 K. Works of separation are unchecked."}, {"for": ["Hf", "Os", "Re", "Ru", "Ti", "Zr"], "about": "DFT at 0 K in the DFT code, on the lowest form that a search with potentials found, but for any that was set aside. r²SCAN relaxed it, and PBEsol and RPBE are single points, scaled to their own bulk volumes. The parted faces keep the boundary's repeat, with no larger reconstruction, and may keep part of the boundary. This sort missed its lab check, of clean boundaries in metals. The median of three of our higher-energy boundaries stood for a polycrystal. The energies were measured hot, and ours are at 0 K. Works of separation are unchecked."}], "members": [{"member": "Co"}, {"member": "Hf", "r²SCAN": -0.04}, {"member": "Os", "r²SCAN": 0.06}, {"member": "Re", "r²SCAN": 0.01}, {"member": "Ru", "r²SCAN": 0.05}, {"member": "Ti", "note": "In our r²SCAN single points the ω phase lies about 15 meV an atom below hcp, so an ω-like core would be favoured. Few or none of the search's random starts led straight to this form, so a lower one may well exist. The grains are distorted even in their middles (an atom's neighbours lie up to 0.14 Å from their places), so the two boundaries interact. ", "r²SCAN": -0.05}, {"member": "Zr", "note": "In our r²SCAN single points the ω phase lies about 15 meV an atom below hcp, so an ω-like core would be favoured.", "r²SCAN": -0.05}]}]}